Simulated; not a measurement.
{"formula": "Ba2MgWO6", "space_group": "Fm-3m", "property": "the band gap in the modified Becke–Johnson potential, a semilocal stand-in for a hybrid", "method": {"name": "the mBJ potential, starting from the crystal as relaxed in r²SCAN", "program": "VASP 6.6.1", "run_in": "mBJ", "in_general": "Tran and Blaha's potential (2009) is made for gaps. It is self-consistent on the ground state's structure and magnetic order, without spin–orbit coupling. In our tests against measured gaps, it erred by 0.2 eV without bias for 29 common s–p semiconductors, where r²SCAN was 0.55 too low. mBJ averaged 0.7 too low for wide-gap insulators, 0.4 for empty d shells and 1.3 for copper(I). Open d shells can be far off. VASP gives the potential and its levels, and our own scripts find the band edges.", "caveats": ["The authors of mBJ fitted its two parameters to the measured band gaps of 23 solids, and this crystal may have been among them."]}, "structure": {"cell": {"a": 8.113}, "sites": [["Ba", "8c", 0.25, 0.25, 0.25], ["Mg", "4a", 0, 0, 0], ["W", "4b", 0.5, 0.5, 0.5], ["O", "24e", 0.262, 0, 0]], "relaxed_in": "r²SCAN", "starting_structure": "a measured one from the Crystallography Open Database"}, "values": {"band_gap_in_mBJ_in_eV": 4.03, "excess_of_the_least_direct_gap_over_the_band_gap_in_mBJ_in_eV": 0.04}, "notes_on_the_results": {"notes": ["Band gap in mBJ, by VASP, on the structure that r²SCAN gave: 4.03 eV, indirect, from Γ to X. The least direct gap is 4.07 eV, at X.", "The potential's strength c, which follows from the cell's mean of |∇ρ|/ρ, is 1.39. Becke and Johnson's own potential has c = 1.", "Band gap in r²SCAN itself, by our DFT code in the ground state: 3.33 eV, indirect, from Γ to X."]}, "run_times": {"this_calculation": ["VASP, mBJ ground state and band-edge search (10 atoms, 4×4×4 k-mesh): 3.3 min on 16 vCPUs (AMD EPYC)."]}}